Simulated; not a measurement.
{"formula": "CsGaSe3", "space_group": "P2_1/c", "property": "point defect", "of": {"defect": "Cs vacancy"}, "method": {"name": "r²SCAN+rVV10 supercell at one k-point, searched from several starting structures in PBEsol, corrected for its size, and set against HSE06's band edges", "program": "VASP 6.6.1, with our DFT code for the band edges and the permittivity, and pydefect 0.10.1 for the correction", "known_error": "This sort of defect wasn't checked systematically, but donors' levels deeper than 0.1 eV were 0.4 eV from measured ones on average, and anion vacancies' 0.6 eV, and localised holes were up to 0.8 eV too deep; formation energies were 0.5 eV off for Schottky and Frenkel pairs, nearly all in halides, and a like calculation of neutral oxygen vacancies was 0.8 eV off."}, "notes": ["Charges from +3 to −1 were calculated, in a supercell of 60 atoms whose images lie 11.4 Å apart. There, at one mean-value k-point, away from Γ, VASP relaxed eleven defect structures with PBEsol, and then, with r²SCAN+rVV10, the best at each charge that the defect held. A relaxation stops, often at its first step in the second functional, once it is predicted to gain under 4 meV more in the first or 8 meV in the second, and that gain is counted. One that runs out of steps may have up to 50 meV left. The size correction (after Kumagai and Oba) uses a static permittivity of 6.8 to 10.6 by axis.", "The remaining notes are on the crystal's structure and ground state.", "The gap in r²SCAN+rVV10 is typically 20 to 30% too narrow, by our tests."], "caution": "Some of these results are doubtful; see the notes after them.", "values": {"host_band_gap_eV": 2.73, "stable_charges": [0, -1], "further_charges_may_be_stable": true, "transition_levels": [{"charges": "0/-1", "above_valence_band_eV": 0.65, "below_conduction_band_eV": 2.08, "kind": "hole localised at the defect"}], "formation_energy_with_fermi_level_at_valence_band_top_eV": {"0": 0.96, "-1": 1.61}, "formation_energy_with_fermi_level_in_mid_gap_eV": 0.25, "growth_for_these_energies": {"favours_the_defect": "most", "chemical_potentials_from_elements_at_0_K_eV": {"Cs": -2.93}, "in_equilibrium_with": ["elemental Se", "solid CsGaSe₂ from Alexandria", "solid CsGa₃Se₅ (structure by analogy)"]}, "opposite_growth": {"chemical_potentials_from_elements_at_0_K_eV": {"Cs": -2.67}, "in_equilibrium_with": ["elemental Se", "solid CsSe₄ from the Materials Project"], "adds_to_formation_energy_eV": 0.26}, "unpaired_electrons": {"0": 1, "-1": 0}, "capture_of_a_carrier": {"charge_before": 0, "captures": "electron", "zero_phonon_line_eV": 2.08, "relaxation_energy_eV": 0.62, "mean_phonon_energy_meV": 18, "huang_rhys_factor": 34.7, "classical_barrier_to_nonradiative_capture_eV": 0.86, "emission_peak_if_radiative_eV": 1.46, "emission_width_at_300_K_eV": 0.43}}, "structure": {"cell": {"a": 7.633, "b": 12.934, "c": 6.677, "beta": 105.87}, "sites": [["Cs", "4e", 0.2432, 0.0803, 0.2081], ["Ga", "4e", 0.321, 0.7268, 0.3588], ["Se", "4e", 0.0508, 0.6757, 0.8632], ["Se", "4e", 0.2112, 0.5747, 0.153], ["Se", "4e", 0.5025, 0.6702, 0.6908]], "relaxed_in": "r²SCAN+rVV10", "starting_structure": "a measured one from the Crystallography Open Database"}, "ground_state": {"method": "r²SCAN+rVV10", "program": "our DFT code", "energy_above_hull_meV_per_atom": 5, "magnetic_order": "none"}, "notes_on_the_results": {"notes": ["Aligned by the mean electrostatic potential, HSE06's valence-band top lies 0.34 eV below r²SCAN+rVV10's, and its conduction-band bottom 0.34 eV above r²SCAN+rVV10's, whose gap is 2.05 eV with the supercell's settings. Unless it is said below, a deep level stays put while those edges move, so its depth changes by that edge's shift.", "At the level (0/−1) the hole is localised on a pair of Se that were 3.88 Å apart. Its energy is taken from the orbital that it empties, in the distorted cell with that orbital filled, since r²SCAN would spread it out, and moves with the valence-band top from r²SCAN to HSE06. It isn't known whether the defect can turn positive, since no starting structure put a second hole into the first one's distortion.", "At a charge of −1, its 12 nearest Se (at first 3.65 to 4.27 Å away) move by under 0.05 Å on average, and its nearest Ga (at first 3.96 Å away) moves about 0.2 Å inwards. At a charge of 0 the defect has the localised hole. It is shared by two Se, which close from 3.88 to 3.40 Å and hold 44% and 24% of its orbital.", "These energies put the crystal 5 meV per atom above its competing phases of other formulas, which is within the functional's error, so it is taken as level with them, which narrows the chemical potentials' range or fixes them.", "At a charge of 0 the defect can capture an electron from the conduction-band bottom, which frees 2.08 eV. The atoms then move, by 6.5 amu^½ Å in mass-weighted distance, and give 0.62 eV to phonons, so the emission peaks at 1.46 eV. Of that relaxation, 0.15 eV is the correction for the cell's size, mostly for the ions' polarisation beyond it. The motion and its forces are only those within the cell. By the forces that set off that motion, the phonons' mean energy is 18 meV, and so the Huang–Rhys factor is 35. That makes the band 0.25 eV wide at half its height in the cold, and 0.43 eV at 300 K. The two states' parabolas cross 0.86 eV up, which is the classical barrier to capture without light. Any error in HSE06's gap passes into these energies. Stiff modes rule the phonons' mean energy, so the Huang–Rhys factor is a lower bound. The electron is taken from its band's edge, though by this method it first traps itself in this crystal, by 0.93 eV, which would lower the zero-phonon line by as much. In our tests in GaN, this method's emission peaks were 0.15 to 0.9 eV too low.", "By this method a hole also traps itself in the perfect crystal, by 0.16 eV, so no more than the rest of its depth binds it to the defect.", "With the Fermi level less than 1.12 eV below the conduction-band bottom its energy is below zero, so it would form until it had pushed the Fermi level back.", "HSE06 often makes so wide a gap too narrow, by a few tenths of an eV or, in the widest, by over 2 eV, so levels may lie further from one edge or both than is given, and one just inside the true gap may be missed. The edges' error also passes into the formation energies of charged states, and of those with a shallow or localised carrier."]}, "run_times": {"this_property": ["Our DFT code, r²SCAN single point (20 atoms, 20 k-points): 20 s on 4 vCPUs (AMD EPYC).", "Our DFT code, r²SCAN single point (20 atoms, 60 k-points): 9 s on 16 vCPUs (AMD EPYC).", "Our DFT code, r²SCAN single point with band energies, 4 runs (20 atoms): from 15 s (20 k-points, bands at 27 k-points) to 37 s (40 k-points, bands at 4 k-points) on 16 vCPUs, summing to 91 s.", "Our DFT code, HSE06 single point with band energies (20 atoms, 18 k-points, bands at 3 k-points): 3.3 min on 32 vCPUs (Intel Xeon).", "Our DFT code, r²SCAN DFPT Γ-point phonons, permittivity and Born charges with their ground state (20 atoms, 32 k-points, further k-points of its own for the field's response): 3.2 min on 16 vCPUs (Intel Xeon).", "pydefect, finite-size charge corrections, 21 runs: 2 to 6 s each on 4 vCPUs, summing to 74 s.", "Its runs, timed or not, include those on the perfect crystal, and any on an element, but not those behind its hull of competing phases."]}}